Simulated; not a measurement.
{"formula": "FeF3", "space_group": "R-3c", "property": "Bader charges", "method": {"name": "r²SCAN+U (U = 2.5 eV on Fe), with Bader's analysis of the density", "program": "our DFT code", "known_error": "In our tests on over 100 crystals, our DFT code's and VASP's mean charges of an element differed by 0.01 e in the median, and by about 0.3 e at most, in perchlorates, where our DFT code's match a calculation with all the electrons."}, "notes": ["A Bader charge is not an oxidation state: in a salt it's usually smaller, and in an alloy it also counts how the atoms share the space.", "Our own script averages the atoms' charges, and gives any maximum of the density on a bond between two like atoms of a non-metal or metalloid to those atoms.", "The remaining notes are on the crystal's structure and ground state.", "In our tests on five chlorides and bromides, the gap in r²SCAN with a U was up to 1.5 eV too narrow. We have tested no fluoride, whose gap may be several eV too narrow.", "r²SCAN+U can choose the wrong magnetic order, or give one to a crystal that really has none."], "values": {"mean_charges_e": {"Fe": 2.18, "F": -0.73}, "mean_basin_volumes_Å3": {"Fe": 7.2, "F": 14.5}}, "structure": {"cell": {"a": 5.147, "c": 13.417}, "sites": [["Fe", "6b", 0, 0, 0], ["F", "18e", 0.3977, 0, 0.25]], "relaxed_in": "r²SCAN+U (U = 2.5 eV on Fe)", "starting_structure": "a measured one from the Crystallography Open Database"}, "ground_state": {"method": "r²SCAN+U", "program": "our DFT code", "energy_above_hull_meV_per_atom": 0, "magnetic_order": "antiferromagnetic"}, "run_times": {"this_property": ["Our DFT code, r²SCAN+U single point with Bader charges (8 atoms, 7×7×7 k-mesh, spin-polarised): 39 s on 4 vCPUs (AMD EPYC)."]}}